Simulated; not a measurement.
{"molecule": "PtMe2(PMe3)", "what": "The cross section and rate for the ionisation of dimethyl(trimethylphosphine)platinum by electrons, with its polarisability, in the gas", "formula": "C5H15PPt", "ligands": {"Me": "methyl", "PMe3": "trimethylphosphine"}, "about": "Each species is calculated as one molecule in vacuum, in its lowest form found. Molecules are chosen to fill series, and some have never been made.", "series": ["The ions of MMe2(PMe3), in the gas"], "method": {"structure": "The lowest form found of the neutral, a singlet, from starts that the learned potential OrbMol-v2 proposed. It was relaxed in ωB97X-D3(BJ), in PySCF.", "cross_section": "The binary-encounter-Bethe (BEB) model of Kim and Rudd (Phys. Rev. A 50, 3954), a formula with no fitted constant, on the binding and kinetic energies of Hartree–Fock orbitals from PySCF 2.15.1. Those are in def2-TZVP. The level with the largest share (94%) of the orbital that ωB97X-D3(BJ)'s ion lacks is moved to ωB97M-V's vertical ionisation energy, as is any that lies above that, and the others keep Hartree–Fock's energies, which are often too deep. The rates depend strongly on those levels, so they're rougher than the peak. It's the total over all the ions that a collision gives, but leaves out excitation followed by autoionisation. Orbitals of like energies are listed together. Atoms beyond Ne have that basis uncontracted, and SBKJC core potentials, after Huo and Kim (Chem. Phys. Lett. 319, 576). Ionisation from those cores is left out.", "on_G₀W₀'s_levels": "The same sum, on ωB97X-D3(BJ)'s orbitals in that basis, with their binding energies from PySCF's G₀W₀ (density-fitted, by analytic continuation), and with no level moved. Each estimates a band of the photoelectron spectrum, without spin–orbit coupling, though beyond about 20 eV a real band often breaks up into satellites. Levels that DFT puts deeper than 40 eV only keep DFT's energies, and are marked so. A level's make-up is Löwdin's, in the free atoms' orbitals.", "dipole_and_polarisability": "ωB97M-V without its VV10 term, in PySCF, with all electrons in x2c-TZVPPall and diffuse functions. The polarisability is the electronic part alone, from the dipole in small static fields."}, "checks_against_measurements": ["On 1 measured peak cross section of a transition metal's compound, BEB on Hartree–Fock's levels is off by 0.30 Å² (2.0%), but that is too few to judge. BEB on G₀W₀'s levels is off by 9.7%.", "The rates, and the cross sections away from the peak, aren't checked.", "On 23 measured first photoelectron bands of transition metals' compounds (mostly closed shells), G₀W₀ is off by a mean of 0.25 eV (2.6%) and at most 0.7 eV, which passes the limit of 5% that was set beforehand. Their deeper levels aren't checked.", "On 16 measured polarisabilities (of hydrides, halides, three metallocenes and OsO4), ωB97M-V is off by a mean of 0.31 Å³ (3.6%), which passes the limit of 6% that was set beforehand, as do its trends. It had no case like this one, so this counts as unchecked."], "vertical_ionisation_energy_eV": {"ωB97M-V": 7.66, "PBE0-D3(BJ)": 7.6, "r²SCAN-D4": 7.55, "B2GP-PLYP-D3(BJ)": 7.93}, "Hartree–Fock_orbitals_[binding_eV,kinetic_eV,electrons]": [[8.5, 35.6, 2, "moved to the ionisation energy"], [9.3, 41.5, 2], [10.0, 57.7, 2], [10.3, 61.0, 2], [10.5, 55.9, 2], [11.9, 43.8, 2], [13.2, 28.3, 6], [13.3, 33.3, 2], [13.6, 29.1, 2], [14.8, 28.5, 4], [15.2, 27.3, 2], [15.7, 26.2, 4], [16.5, 24.1, 4], [17.0, 22.6, 2], [20.4, 22.4, 2], [23.4, 33.3, 2], [24.5, 33.3, 2], [26.1, 33.5, 4], [28.6, 24.6, 2], [69.5, 63.7, 6], [119.5, 49.0, 2], [305.2, 435.9, 10]], "BEB_cross_section_Å²": {"8 eV": 0.0766, "10 eV": 0.648, "12 eV": 1.8, "15 eV": 4.25, "20 eV": 9.82, "30 eV": 17.7, "50 eV": 24.0, "70 eV": 25.2, "100 eV": 24.4, "200 eV": 19.2, "500 eV": 11.2, "1000 eV": 6.78}, "its_peak": {"eV": 72, "Å²": 25.2}, "BEB_rate_coefficient_for_Maxwellian_electrons_m³_per_s": {"kT = 2 eV": {"value": 1e-15, "with_the_methods'_highest_and_lowest_ionisation_energies": [9.2e-16, 1.1e-15]}, "kT = 3 eV": {"value": 6.6e-15, "with_the_methods'_highest_and_lowest_ionisation_energies": [6.2e-15, 6.7e-15]}, "kT = 5 eV": {"value": 3.8e-14, "with_the_methods'_highest_and_lowest_ionisation_energies": [3.7e-14, 3.8e-14]}, "kT = 10 eV": {"value": 1.8e-13, "with_the_methods'_highest_and_lowest_ionisation_energies": [1.8e-13, 1.8e-13]}}, "on_G₀W₀'s_levels": {"G₀W₀_levels_[binding_eV,kinetic_eV,electrons,make-up]": [[7.7, 40.7, 2, "43% Pt 5d, 33% C 2p"], [8.3, 40.8, 2, "34% Pt 5d, 24% C 2p"], [8.3, 59.0, 4, "88% Pt 5d"], [8.8, 54.5, 2, "72% Pt 5d"], [11.2, 41.6, 2, "48% C 2p, 39% Pt 5d"], [12.0, 35.7, 2, "33% Pt 5d, 31% C 2p"], [12.3, 28.7, 6, "58% C 2p, 25% H 1s"], [12.6, 28.4, 2, "53% C 2p, 30% H 1s"], [13.7, 28.2, 4, "56% C 2p, 34% H 1s"], [14.1, 27.8, 2, "58% C 2p, 39% H 1s"], [14.6, 26.5, 4, "59% C 2p, 34% H 1s"], [15.3, 24.3, 4, "57% C 2p, 30% H 1s"], [15.7, 22.8, 2, "55% C 2p, 28% H 1s"], [18.3, 23.4, 2, "36% C 2p, 27% P 3s"], [20.4, 34.3, 2, "52% C 2s, 40% H 1s"], [21.6, 34.3, 2, "52% C 2s, 39% H 1s"], [22.9, 34.3, 4, "52% C 2s, 36% H 1s"], [24.7, 24.2, 2, "41% C 2s, 24% P 3s"], [61.9, 64.4, 6, "99% Pt 5p", "DFT's"], [107.8, 50.2, 2, "97% Pt 5s", "DFT's"], [279.4, 435.5, 10, "99% C 1s", "DFT's"]], "BEB_cross_section_Å²": {"8 eV": 0.0508, "10 eV": 1.42, "12 eV": 3.03, "15 eV": 6.59, "20 eV": 13.3, "30 eV": 22.2, "50 eV": 28.7, "70 eV": 29.6, "100 eV": 28.3, "200 eV": 22.0, "500 eV": 12.7, "1000 eV": 7.65}, "its_peak": {"eV": 68, "Å²": 29.6}, "BEB_rate_coefficient_for_Maxwellian_electrons_m³_per_s": {"kT = 2 eV": 1.7e-15, "kT = 3 eV": 1e-14, "kT = 5 eV": 5.3e-14, "kT = 10 eV": 2.4e-13}, "agreement": "Its first level, at 7.74 eV, is 1% below ωB97M-V's vertical ionisation energy without its spin–orbit shift. Its peak is 17% above that on Hartree–Fock's levels, and its rate at kT = 3 eV is 54% above theirs."}, "in_ωB97M-V": {"dipole_moment_D": 4.98, "mean_polarisability_Å³": 19.8}, "atoms_in_ωB97X-D3(BJ)_Å": "Pt 0.000 0.000 0.000; C 1.454 0.586 -1.251; H 1.727 -0.226 -1.940; H 2.349 0.891 -0.685; H 1.082 1.443 -1.837; C -0.284 -1.724 -1.086; H -1.118 -2.296 -0.627; H 0.602 -2.383 -1.086; H -0.561 -1.534 -2.139; C -0.981 2.132 2.580; P 0.257 1.884 1.264; C 1.828 2.023 2.176; C 0.193 3.465 0.362; H -0.791 3.055 3.150; H -1.984 2.186 2.131; H -0.958 1.274 3.269; H 1.888 2.961 2.749; H 2.664 1.980 1.463; H 1.924 1.168 2.861; H 0.981 3.474 -0.404; H 0.331 4.325 1.035; H -0.778 3.550 -0.147", "run_times": ["ωB97X-D3(BJ) relaxations of a neutral species, with its vibrations, and its single points in four functionals and with spin–orbit coupling, and its ions at that structure, its Hartree–Fock orbitals and its dipole in small fields, in PySCF (22 atoms): 1,112 s on 8 vCPUs (AMD EPYC).", "ωB97X-D3(BJ) single points of a neutral and its cation, with the neutral's Hartree–Fock orbitals and G0W0 levels, in PySCF (22 atoms): 203 s on 8 vCPUs (Intel Xeon)."]}